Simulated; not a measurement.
{"formula": "Ba2CuTeO6", "space_group": "C2/m", "property": "the electronic and static permittivities, Born charges and optical vibrations at Γ", "method": {"name": "the dielectric response, starting from the crystal as relaxed in PBE", "program": "our DFT code", "run_in": "PBE", "as_run": ["Our DFT code calculated the response to a field and the vibrations at Γ by perturbation theory in PBE, for the relaxed crystal, in its magnetic order and averaged over that order's domains."], "by_quantity": ["birefringence: PBE, of the electrons alone, at long wavelengths; in size", "refractive index: PBE, of the electrons alone, at long wavelengths"], "in_general": "Perturbation theory gives the electronic permittivity and, except in most magnets, the Born charges. Where it can't take the ground state's functional, another stands in. Harmonic vibrations give the ions' part. Against measurements, r²SCAN's electronic permittivity was typically 5% off (HSE06's 2%), at worst 31% high or 66% low, and the top frequency 3%. Across 120 crystals, r²SCAN's static permittivity was typically 4% off below 20, and 21% above. Our DFT code gives the electrons' response and force constants. A repeat uses VASP. Our own scripts take slopes where runs give only forces or Berry phases, impose symmetry and sum rules, find the modes, and apply Gonze and Lee's formulas.", "caveats": ["In our tests r²SCAN's ε∞ was 7% above measurement in GaAs, but 29% in Cu₂O, whose band edge has d states."]}, "notes": ["Our DFT code calculated the response to a field and the vibrations at Γ by perturbation theory in PBE, for the relaxed crystal, in its magnetic order and averaged over that order's domains."], "caution": "Some of these results are doubtful; see the notes after them.", "structure": {"cell": {"a": 10.758, "b": 5.716, "c": 10.238, "beta": 105.66}, "sites": [["Ba", "4i", 0.1351, 0, 0.3927], ["Ba", "4i", 0.2796, 0, 0.8535], ["Cu", "4i", 0.4168, 0, 0.2132], ["Te", "2a", 0, 0, 0], ["Te", "2d", 0, 0.5, 0.5], ["O", "4i", 0.1546, 0, 0.1492], ["O", "4i", 0.3588, 0, 0.5875], ["O", "8j", 0.0862, 0.2464, 0.9168], ["O", "8j", 0.0893, 0.2689, 0.6351]], "relaxed_in": "PBE", "starting_structure": "a calculated one from the Open Quantum Materials Database"}, "values": {"electronic_permittivity": 5.71, "static_permittivity": 16.6, "refractive_index": 2.389, "birefringence": 0.499, "lowest_optical_vibration_at_Γ_in_cm⁻¹": 41, "highest_vibration_at_Γ_without_the_longitudinal_shift_in_cm⁻¹": 630, "highest_vibration_at_Γ_with_the_longitudinal_shift_in_cm⁻¹": 638}, "notes_on_the_results": {"notes": ["Electronic permittivity ε∞, with the ions held: 6.46 along b, and from 4.18 to 6.47 in the plane of a and c, with a mean of 5.71. Well below the gap and above the vibrations, the mean gives a refractive index of 2.389, and the birefringence is 0.499. In PBE, whose gaps are usually too narrow, the least direct gap is only 0.86 eV, so the index and the figures that follow from it may be too large. In our tests r²SCAN's ε∞ was 7% above measurement in GaAs, but 29% in Cu₂O, whose band edge has d states.", "Born charges in e, as means over directions, with their range over an element's sites: Ba +2.85 to +2.86, Cu +1.71, Te +4.34 to +5.60, O −2.31 to −1.89.", "Static permittivity, with the ions free and the cell held: 18.0 along b, and from 14.0 to 17.9 in the plane of a and c, with a mean of 16.6. Of the 10.9 that the ions add to the mean, 1.66 comes from the vibration at 111 cm⁻¹ (kinetic energy 55% Ba, 19% Te, 16% O and 10% Cu) and 1.03 from that at 85 cm⁻¹ (76% Ba and 11% Te). The lowest vibration that adds 0.1 or more is at 59 cm⁻¹ (54% Ba, 26% Te and 19% O), and adds 0.14. The polar vibrations' mean frequency, weighted by what each adds and taken over inverse squares, is 135 cm⁻¹. That leaves out those under 59 cm⁻¹, which together add only 0.09.", "Optical vibrations at Γ, without the longitudinal shift, run from 41 to 630 cm⁻¹, and number 57. The lowest one's kinetic energy is 57% Ba, 25% Te and 18% O, and the highest one's 98% O. With the field that a long polar wave brings, the highest frequency in any direction is 638 cm⁻¹, and that vibration's kinetic energy is 85% O and 15% Te."], "on_the_method": {"caveats": ["In PBE, whose gaps are usually too narrow, the least direct gap is only 0.86 eV, so the index and the figures that follow from it may be too large."]}}, "run_times": {"this_calculation": ["Our DFT code, PBE DFPT Γ-point phonons, permittivity and Born charges with their ground state (40 atoms, 40 k-points, 192-point k-mesh for the field's response in a reduced basis, spin-polarised): 2.6 h on 32 vCPUs (AMD EPYC)."]}}